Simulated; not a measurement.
{"formula": "Cr3Sb(PO4)4", "space_group": "Pm", "property": "refractive index and optical absorption", "method": {"name": "r²SCAN+U by independent particles, moved to HSE06's gap, without excitons, local fields, phonons or spin–orbit coupling", "program": "dft", "known_error": "We have no test on magnets, and in our tests on 54 other crystals with direct gaps over 1.2 eV, it missed the refractive index measured below the gap by 3% on average."}, "notes": ["In a magnet one shift for all transitions is crude, and those within an ion's own shell, which colour many such crystals, are missing. If p, d or f levels of Sb form a band edge, spin–orbit coupling mixes them, which can brighten a weak or forbidden transition, though not one that parity forbids, and can shrink the spread between polarisations.", "The onsets share the error of HSE06's gap. In our tests on 44 magnetic insulators of 3d metals, HSE06 missed the measured gap, mostly an edge of absorption, by 0.7 eV on average, and was usually too wide.", "Coordinates of k are in the reciprocal axes of the conventional cell.", "The remaining notes are on the crystal's structure and ground state.", "In our tests on oxides, the gap in r²SCAN with a U missed measured ones by 0.5 eV on average, and was about as often too wide as too narrow.", "r²SCAN+U can choose the wrong magnetic order, or give one to a crystal that really has none."], "caution": "The crystal's structure or ground state is in some doubt; see the notes after the results.", "structure": {"cell": {"a": 4.802, "b": 5.753, "c": 9.992, "beta": 90.65}, "sites": [["Cr", "1a", 0, 0, 0], ["Cr", "1a", 0.3673, 0, 0.4823], ["Cr", "1b", 0.508, 0.5, 0.0367], ["Sb", "1b", 0.8766, 0.5, 0.5391], ["P", "1a", 0.5616, 0, 0.1764], ["P", "1a", 0.7846, 0, 0.6743], ["P", "1b", 0.0702, 0.5, 0.8678], ["P", "1b", 0.3295, 0.5, 0.3355], ["O", "1a", 0.0783, 0, 0.6204], ["O", "1a", 0.2498, 0, 0.1517], ["O", "1a", 0.6214, 0, 0.326], ["O", "1a", 0.7806, 0, 0.8248], ["O", "1b", 0.1538, 0.5, 0.7245], ["O", "1b", 0.2647, 0.5, 0.1878], ["O", "1b", 0.6419, 0.5, 0.3604], ["O", "1b", 0.7575, 0.5, 0.8859], ["O", "2c", 0.2153, 0.2901, 0.9437], ["O", "2c", 0.1904, 0.2873, 0.4061], ["O", "2c", 0.609, 0.2021, 0.6062], ["O", "2c", 0.7133, 0.2059, 0.101]], "relaxed_in": "r²SCAN+U (U = 1 eV on Cr)", "starting_structure": "a calculated one from the Materials Project"}, "values": {"refractive_index_at_long_wavelengths": 1.91, "electronic_permittivity": 3.65, "refractive_index_at_589_nm": 1.97, "refractive_index_at_589_nm_by_polarisation": {"along b": 1.96, "at 30° from c": 1.96, "at 30° from a": 1.98}, "birefringence_at_long_wavelengths": 0.026, "birefringence_at_589_nm": 0.021, "abbe_number": null, "onset_of_direct_absorption_at_1_per_μm_eV": 2.78, "onset_above_band_gap_eV": 0.19, "onset_of_direct_absorption_at_10_per_μm_eV": 4.44, "direct_absorption_at_589_nm_per_μm": 0, "efficiency_of_an_ideal_solar_cell_0.5_μm_thick_by_direct_absorption_percent": 6.8}, "ground_state": {"method": "r²SCAN+U", "program": "dft", "energy_above_hull_meV_per_atom": 91, "magnetic_order": "ferromagnetic", "kind_of_order_is_decided_in_this_method": false}, "notes_on_the_results": {"notes": ["Every transition is moved up by 1.06 eV, which makes the least direct gap 2.66 eV, as in HSE06. The band gap in HSE06 is 2.59 eV, and without phonons nothing is absorbed between the two.", "The transition across r²SCAN+U's least direct gap, at the zone-boundary point k = (0.5, 0.5, 0), is weak: its Kane energy 2|p|²/m is 0.06 eV, as a mean over polarisations. The first transition at that point whose mean Kane energy is 1 eV or more lies 2.50 eV higher.", "Some polarisation reaches 1 per μm at 2.67 eV, and each has done so by 2.98 eV. But they don't all reach it at once until 3.81 eV.", "Up to 10 eV, the mean ε₂, smoothed by 0.1 eV, has peaks of 0.37 at 3.1 eV, 1.2 at 4.6 eV and 4.9 at 7.1 eV.", "The mean index rises by 0.0586 from 656 to 486 nm, for an Abbe number of 16.5, which doesn't count, since the crystal absorbs at or near those wavelengths.", "Sunlight (AM1.5G) offers 5.2 mA/cm² above the band gap of 2.59 eV, of which a film 500 nm thick on a mirror, with no reflection at its front, absorbs 3.2 by direct transitions. With only the radiative loss of a perfect absorber with that gap, a film's efficiency would be 6.8%.", "The remaining notes are on the crystal's structure and ground state.", "The magnetic order is undecided, since the lowest states are too close to rank with confidence.", "The gap depends on the order: in r²SCAN+U and on the same k-points, another state, with opposed spins and no net moment, has a gap that is 0.12 eV wider."]}, "run_times": {"this_property": ["HSE06 single point with band energies (24 atoms, 30 k-points, bands at 8 k-points, spin-polarised): 72 s on 16 vCPUs (AMD EPYC).", "r²SCAN+U single point with independent-particle optics (24 atoms, 144 k-points, 72-point k-mesh for the optics, 170 bands, k·p interpolation between the k-points, spin-polarised): 82 s on 16 vCPUs (AMD EPYC).", "r²SCAN+U single point with independent-particle optics (24 atoms, 144 k-points, 1 k-point for the optics, 48 empty bands, spin-polarised): 99 s on 16 vCPUs (AMD EPYC).", "Together these used 67 vCPU-minutes."]}}